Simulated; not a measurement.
{"formula": "CsLiSrBr4", "space_group": "P2_1/m", "property": "electric field gradients and quadrupole couplings", "method": {"name": "r²SCAN+rVV10", "program": "dft", "known_error": "In our tests on 74 crystals, 83 quadrupole couplings of various elements lay typically 10% from the measured ones, and within 25% four times in five, though small ones can be far off."}, "notes": ["The gradients are for atoms at rest. Vzz is the tensor's principal value of largest size. A coupling is the size of eQVzz/h, for the isotope's tabulated quadrupole moment Q (Stone, IAEA, INDC(NDS)-0833, 2021). A site's number counts its element's sites in the structure's order.", "The remaining notes are on the crystal's structure and ground state.", "The gap of a halide in r²SCAN+rVV10 is typically 25 to 35% too narrow, by our tests."], "caution": "Some of these results are doubtful; see the notes after them.", "structure": {"cell": {"a": 6.969, "b": 7.304, "c": 9.746, "beta": 110.77}, "sites": [["Cs", "2e", 0.2485, 0.25, 0.4399], ["Li", "2e", 0.7124, 0.25, 0.816], ["Sr", "2e", 0.2728, 0.25, 0.948], ["Br", "2e", 0.9052, 0.25, 0.6503], ["Br", "2e", 0.9334, 0.25, 0.0738], ["Br", "4f", 0.4719, 0.5072, 0.785]], "relaxed_in": "r²SCAN+rVV10", "starting_structure": "a calculated one from the Alexandria database"}, "values": {"sites": {"Cs": {"Vzz_1e21_V_per_m2": -4.83, "asymmetry": 0.55, "isotope": "133Cs", "quadrupole_coupling_size_MHz": 0.401, "highest_NQR_line_MHz": 0.083}, "Li": {"Vzz_1e21_V_per_m2": -0.029, "asymmetry": 0.05, "isotope": "7Li", "quadrupole_coupling_size_MHz": 0.028, "highest_NQR_line_MHz": 0.014}, "Sr": {"Vzz_1e21_V_per_m2": 3.88, "asymmetry": 0.96, "isotope": "87Sr", "quadrupole_coupling_size_MHz": 28.6, "highest_NQR_line_MHz": 4.39}, "Br1": {"Vzz_1e21_V_per_m2": -4.0, "asymmetry": 0.29, "Vzz_axis": "along b", "isotope": "79Br", "quadrupole_coupling_size_MHz": 29.8, "highest_NQR_line_MHz": 15.1}, "Br2": {"Vzz_1e21_V_per_m2": -0.67, "asymmetry": 0.76, "Vzz_axis": "along b", "isotope": "79Br", "quadrupole_coupling_size_MHz": 5.01, "highest_NQR_line_MHz": 2.73}, "Br3": {"Vzz_1e21_V_per_m2": -4.12, "asymmetry": 0.43, "Vzz_axis": "at 13° to its shortest bond (to Li)", "isotope": "79Br", "quadrupole_coupling_size_MHz": 30.7, "highest_NQR_line_MHz": 15.8}}}, "ground_state": {"method": "r²SCAN+rVV10", "program": "dft", "energy_above_hull_meV_per_atom": 25, "magnetic_order": "none"}, "notes_on_the_results": {"notes": ["By Löwdin's projections, Br1's p orbital along the axis of Vzz holds 1.85 electrons, and the two across it 1.84 each on average; Br2's p orbital along the axis of Vzz holds 1.86 electrons, and the two across it 1.83 each on average; Br3's p orbital along the axis of Vzz holds 1.87 electrons, and the two across it 1.82 each on average. These counts move charge from anions to cations, so they compare only between sites with like neighbours, and to about 0.03 electron. In our tests an imbalance of under 0.2 electron followed the gradient poorly.", "Where the asymmetry is near 1, Vzz's sign and axis say little."]}, "run_times": {"this_property": ["r²SCAN+rVV10 single point with electric field gradients (14 atoms, 90 k-points): 11 s on 16 vCPUs (Intel Xeon).", "r²SCAN+rVV10 single point (14 atoms, 90 k-points): 21 s on 16 vCPUs (Intel Xeon).", "Together these used 8.5 vCPU-minutes."]}}